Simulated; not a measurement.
{"formula": "AgCrSnSe4", "space_group": "Imma", "property": "electric field gradients and quadrupole couplings", "method": {"name": "r²SCAN", "program": "dft", "known_error": "In our tests on 74 crystals, none a known magnet or with a U, 83 quadrupole couplings lay typically 10% from the measured ones, but small ones can be far off, and in four salts with nearly degenerate d orbitals Fe's Mössbauer splittings were mostly 1.6 to 3 times too large."}, "notes": ["The gradients are for atoms at rest. Vzz is the tensor's principal value of largest size. A coupling is the size of eQVzz/h, for the isotope's tabulated quadrupole moment Q (Stone, IAEA, INDC(NDS)-0833, 2021). A site's number counts its element's sites in the structure's order.", "Spin–orbit coupling is left out, which can move the gradients at and beside Sn. In our tests it moved some heavy elements' by next to nothing, and Bi's in Bi₂Se₃ by over half.", "The gradients are those of the magnetic state, whose order, uneven filling of the orbitals or slight distortion can give a site a gradient or an asymmetry that the structure's symmetry forbids. Where it makes a site's atoms differ, the largest is given. An NQR line leaves out the hyperfine field of that order, which would split it.", "The remaining notes are on the crystal's structure and ground state.", "r²SCAN can choose the wrong magnetic order, or give one to a crystal that really has none."], "caution": "Some of these results are doubtful; see the notes after them.", "structure": {"cell": {"a": 7.699, "b": 7.929, "c": 10.952}, "sites": [["Ag", "4e", 0, 0.25, 0.641], ["Cr", "4c", 0.25, 0.25, 0.25], ["Sn", "4a", 0, 0, 0], ["Se", "8h", 0, 0.0345, 0.2451], ["Se", "8i", 0.2421, 0.25, 0.0158]], "relaxed_in": "r²SCAN", "starting_structure": "a calculated one from the Materials Project"}, "values": {"sites": {"Ag": {"Vzz_1e21_V_per_m2": -2.79, "asymmetry": 0.76}, "Cr": {"Vzz_1e21_V_per_m2": -0.53, "asymmetry": 0.58, "Vzz_axis": "at 62° to its shortest bond (to Se)", "isotope": "53Cr", "quadrupole_coupling_size_MHz": 1.91, "highest_NQR_line_MHz": 1.01}, "Sn": {"Vzz_1e21_V_per_m2": -2.97, "asymmetry": 0.26}, "Se1": {"Vzz_1e21_V_per_m2": 10.6, "asymmetry": 0.17}, "Se2": {"Vzz_1e21_V_per_m2": -8.3, "asymmetry": 0.92}}}, "ground_state": {"method": "r²SCAN", "program": "dft", "energy_above_hull_meV_per_atom": 0, "magnetic_order": "antiferromagnetic"}, "notes_on_the_results": {"notes": ["By Löwdin's projections, Cr's d orbitals hold 4.69 electrons, and dxy + dx²−y² − (dxz + dyz)/2 − dz² is −0.01, with z along the axis of Vzz. These counts move charge from anions to cations, so they compare only between sites with like neighbours, and to about 0.03 electron. A positive imbalance makes Vzz more positive, but uneven p orbitals, which aren't counted, often outweigh it.", "Where the asymmetry is near 1, Vzz's sign and axis say little.", "The remaining notes are on the crystal's structure and ground state.", "The ground state's band edges weren't searched for again with spin–orbit coupling, so its gap with that may be too wide.", "Without a U, the gap in r²SCAN of a compound with moments on an open d shell can be several times too narrow."]}, "run_times": {"this_property": ["r²SCAN single point with electric field gradients (28 atoms, 150 k-points, spin-polarised): 63 s on 16 vCPUs (AMD EPYC).", "r²SCAN single point (28 atoms, 150 k-points, spin-polarised): 96 s on 16 vCPUs (AMD EPYC).", "Together these used 42 vCPU-minutes."]}}